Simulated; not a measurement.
{"material": "amorphous Hf₈₇Al₁₃ oxide", "family": "amorphous high-κ oxides", "design": {"base": "Hf", "second": "Al", "second_percent": 13, "third": null, "third_percent": 0, "fourth": null, "fourth_percent": 0, "nitrogen": 0}, "nominal_atomic_percent": {"Al": 4.43, "Hf": 29.64, "O": 65.93}, "method": "One cell of this glass, which learned potentials quenched from the melt and DFT then relaxed. One cell's values scatter about the glass's. Springs kept the hot anions from pairing. So fast a quench leaves more disorder than a real glass has, and the composition may really crystallise or unmix. VASP then calculated the cells in r²SCAN+rVV10 at one k-point, without spin. A cell counts as relaxed if no force is over 0.15 eV/Å. A learned potential proposes how the ions follow a strain or a field, and directions in which it slides are pinned. That can leave one cell's modulus a fifth too high. The moduli are Voigt's averages, an upper bound. Neighbours are counted within 1.32 times the cation's usual distance to its three nearest anions, and their means are over the cations. The mean bond length averages each kind of bond's median. The formation energy is from the elements' crystals and molecules, whose runs had their own cutoff and k-meshes, with no correction. The electrons' responses are plain r²SCAN's. The spectrum is of independent electrons on a finer mesh, with the empty bands raised by HSE06's shift. Tauc's line is fitted where α is 30,000 to 200,000 per cm, and no gap is given where it ends well below the cells' lowest transitions. The index is at 633 nm, from ε∞ in a finite field, with that spectrum's dispersion.", "check_against_measurements": {"summary": "Against measurements on dense films and bulk glasses of oxides and oxynitrides, this method's mean error, and its root-mean-square error in a change, were: density 1% low and 5% (45 cases); Young's modulus 18% low and 21% (29 cases); index 1% high and 3% (34 cases); dielectric constant κ 3% low and 37% (76 cases); Tauc gap 13% low and 23% (31 cases, and 1 with no value). Over amorphous materials of all sorts, they were 1% high and 2% for 50 bond lengths, and 1% high and 13% for 53 coordination numbers. No formation energy or thermal conductivity was compared.", "properties": {"density": {"bar": "met", "least_change_taken_as_resolved": "12%"}, "Young's modulus": {"bar": "missed, with an error in a change of 21% (23% among films), against a bar of 11% and 64% for predicting no change", "least_change_taken_as_resolved": "26%"}, "refractive index": {"bar": "missed, with an error in a change of 4.1% among films, against a bar of 3.5% and 19% for predicting no change", "least_change_taken_as_resolved": "7%"}, "dielectric constant κ": {"bar": "missed, with an error in a change of 37% (45% among films), against a bar of 15% and 90% for predicting no change", "least_change_taken_as_resolved": "57%"}, "Tauc gap": {"bar": "missed, with an error in a change of 23%, against a bar of 9% and 39% for predicting no change", "least_change_taken_as_resolved": "26%"}, "mean bond length": {"bar": "missed, with an error in a change of 2.7% among films, against a bar of 2% and 22% for predicting no change", "least_change_taken_as_resolved": "4%"}, "mean coordination number": {"bar": "missed, with an error in a change of 13% (15% among films), against a bar of 10% and 69% for predicting no change", "least_change_taken_as_resolved": "17%"}}}, "atoms_in_the_cell": {"Al": 4, "Hf": 30, "O": 66}, "density_g_per_cm3": 8.813, "youngs_modulus_gpa": 142.17, "mean_coordination": 6.176, "mean_bond_length_angstrom": 2.086, "formation_energy_ev_per_atom": -3.678, "static_dielectric_constant": 16.578, "refractive_index": 2.043, "tauc_gap_ev": 5.546, "bulk_modulus_gpa": 116.357, "shear_modulus_gpa": 54.834, "electronic_dielectric_constant": 4.061, "hse06_gap_between_levels_at_gamma_ev": 5.451, "failures": [], "structure_from_the_learned_potential": {"cubic_cell_side_angstrom": 10.743, "positions_angstrom": {"Al": [[7.849, 7.656, 3.778], [2.547, 2.812, 0.567], [0.17, 4.319, 4.653], [4.174, 5.398, 0.102]], "Hf": [[10.079, 7.481, 9.294], [4.493, 7.245, 2.811], [3.669, 1.159, 8.548], [8.806, 10.735, 6.824], [9.429, 5.297, 1.663], [9.811, 7.238, 6.156], [3.737, 10.452, 1.209], [6.937, 0.168, 3.029], [4.496, 7.001, 8.167], [1.023, 10.279, 4.229], [0.48, 2.332, 6.976], [8.172, 2.954, 4.416], [7.369, 6.153, 9.293], [9.118, 8.967, 1.446], [1.755, 7.327, 0.474], [5.544, 1.542, 5.631], [1.305, 7.17, 3.648], [5.29, 3.765, 2.94], [6.062, 1.868, 0.217], [9.133, 2.767, 9.514], [10.158, 1.888, 1.73], [4.274, 9.22, 5.717], [1.329, 9.293, 7.173], [2.267, 2.262, 3.405], [1.67, 4.668, 8.626], [0.76, 10.516, 10.224], [6.275, 5.803, 5.409], [6.81, 9.661, 9.829], [5.692, 3.888, 8.052], [3.129, 3.943, 5.788]], "O": [[10.605, 3.837, 8.561], [10.712, 6.064, 4.701], [1.931, 2.19, 5.54], [9.283, 3.457, 0.713], [10.24, 10.639, 1.255], [2.721, 1.168, 10.68], [5.41, 0.749, 1.792], [4.704, 0.135, 7.011], [0.706, 8.411, 5.326], [8.542, 7.046, 2.278], [9.882, 3.229, 5.654], [3.418, 6.846, 10.08], [3.235, 7.942, 4.28], [2.143, 2.649, 8.315], [4.719, 8.783, 1.675], [3.695, 2.891, 1.915], [2.306, 9.322, 0.273], [6.342, 2.105, 3.782], [2.814, 4.296, 10.424], [9.544, 1.56, 7.901], [4.861, 5.525, 1.727], [4.497, 5.143, 4.591], [2.499, 10.159, 5.597], [6.278, 5.771, 7.462], [6.56, 3.512, 6.138], [8.235, 9.329, 3.396], [0.377, 6.205, 1.854], [8.161, 6.572, 5.147], [7.423, 10.073, 1.123], [4.103, 2.593, 4.434], [3.664, 5.111, 7.595], [0.509, 8.791, 2.878], [8.959, 8.955, 5.997], [2.64, 0.215, 2.892], [4.997, 10.735, 10.031], [8.498, 1.504, 2.912], [8.731, 6.766, 7.927], [0.132, 0.203, 6.162], [1.99, 0.01, 8.474], [1.209, 2.832, 1.687], [6.155, 7.327, 3.885], [8.96, 5.908, 10.489], [0.029, 8.418, 0.228], [5.457, 5.311, 9.674], [8.35, 8.346, 10.281], [4.37, 2.614, 7.012], [7.056, 4.57, 3.815], [1.861, 4.248, 4.046], [5.218, 7.532, 6.276], [7.459, 10.177, 8.12], [0.521, 7.387, 7.607], [2.652, 6.758, 2.132], [7.704, 1.341, 10.092], [1.303, 4.484, 6.563], [0.382, 1.317, 3.546], [6.02, 7.852, 9.221], [7.674, 1.12, 5.61], [10.52, 9.539, 8.685], [0.848, 6.17, 9.811], [9.732, 3.929, 3.256], [3.183, 8.411, 7.499], [10.695, 1.614, 10.366], [4.918, 2.596, 9.485], [6.408, 3.403, 1.316], [5.523, 10.404, 4.541], [7.546, 3.996, 8.94]]}}, "structure_relaxed_by_dft": {"cubic_cell_side_angstrom": 10.709, "positions_angstrom": {"Al": [[7.851, 7.678, 3.812], [2.537, 2.81, 0.549], [0.197, 4.281, 4.693], [4.146, 5.386, 0.103]], "Hf": [[10.042, 7.448, 9.28], [4.49, 7.203, 2.817], [3.649, 1.165, 8.513], [8.78, 10.679, 6.791], [9.373, 5.277, 1.696], [9.791, 7.182, 6.155], [3.728, 10.409, 1.191], [6.907, 0.176, 3.021], [4.482, 6.982, 8.151], [1.022, 10.229, 4.19], [0.487, 2.276, 6.97], [8.16, 2.937, 4.407], [7.333, 6.136, 9.273], [9.09, 8.939, 1.446], [1.743, 7.307, 0.495], [5.523, 1.544, 5.606], [1.309, 7.103, 3.65], [5.29, 3.758, 2.921], [6.037, 1.866, 0.211], [9.103, 2.761, 9.48], [10.128, 1.89, 1.726], [4.264, 9.198, 5.704], [1.327, 9.255, 7.135], [2.27, 2.254, 3.382], [1.645, 4.682, 8.577], [0.747, 10.486, 10.18], [6.264, 5.808, 5.391], [6.792, 9.642, 9.81], [5.669, 3.876, 8.024], [3.119, 3.946, 5.757]], "O": [[10.557, 3.828, 8.512], [10.665, 6.02, 4.698], [1.927, 2.187, 5.506], [9.251, 3.451, 0.713], [10.209, 10.61, 1.243], [2.707, 1.166, 10.629], [5.375, 0.764, 1.789], [4.683, 0.142, 6.996], [0.698, 8.365, 5.305], [8.521, 7.044, 2.306], [9.851, 3.182, 5.658], [3.396, 6.832, 10.051], [3.225, 7.902, 4.279], [2.133, 2.669, 8.273], [4.709, 8.749, 1.678], [3.698, 2.893, 1.885], [2.301, 9.294, 0.24], [6.326, 2.104, 3.764], [2.794, 4.291, 10.374], [9.514, 1.52, 7.894], [4.87, 5.511, 1.711], [4.494, 5.149, 4.55], [2.489, 10.125, 5.567], [6.247, 5.756, 7.438], [6.548, 3.482, 6.123], [8.239, 9.337, 3.395], [0.364, 6.174, 1.866], [8.14, 6.538, 5.147], [7.389, 10.048, 1.13], [4.101, 2.604, 4.41], [3.624, 5.11, 7.556], [0.529, 8.732, 2.844], [8.923, 8.893, 5.958], [2.64, 0.206, 2.875], [4.97, 10.707, 10.001], [8.473, 1.504, 2.898], [8.703, 6.72, 7.91], [0.126, 0.186, 6.126], [1.945, 0.055, 8.407], [1.216, 2.824, 1.679], [6.152, 7.345, 3.892], [8.91, 5.902, 10.491], [0.026, 8.397, 0.232], [5.414, 5.302, 9.627], [8.329, 8.336, 10.247], [4.345, 2.612, 6.981], [7.05, 4.565, 3.794], [1.871, 4.251, 4.018], [5.208, 7.515, 6.266], [7.421, 10.136, 8.078], [0.54, 7.336, 7.599], [2.656, 6.711, 2.128], [7.679, 1.318, 10.053], [1.27, 4.469, 6.502], [0.386, 1.308, 3.532], [5.999, 7.831, 9.216], [7.648, 1.099, 5.581], [10.476, 9.499, 8.643], [0.83, 6.138, 9.81], [9.728, 3.898, 3.265], [3.176, 8.402, 7.48], [10.666, 1.624, 10.328], [4.89, 2.597, 9.451], [6.418, 3.396, 1.304], [5.489, 10.377, 4.519], [7.511, 3.983, 8.925]]}}, "run_times": ["melt and quench on the learned potential PET-MAD-S 1.6, 3 runs (97 to 100 atoms): 3,828 to 5,581 s each on 4 vCPUs (AMD EPYC, Intel Xeon).", "r²SCAN+rVV10 relaxation in VASP, 6 runs (97 to 102 atoms): 301 to 987 s each on 16 vCPUs (AMD EPYC, Intel Xeon).", "r²SCAN response to a field in VASP, 4 runs (97 to 102 atoms): 856 to 1,935 s each on 16 vCPUs (AMD EPYC, Intel Xeon).", "r²SCAN+rVV10 force constants in VASP, 4 runs (97 to 102 atoms): 521 to 941 s each on 16 vCPUs (AMD EPYC, Intel Xeon).", "r²SCAN+rVV10 elastic constants in VASP, 6 runs (97 to 102 atoms): 749 to 2,275 s each on 16 vCPUs (AMD EPYC, Intel Xeon).", "HSE06 levels in VASP, 4 runs (97 to 102 atoms): 165 to 264 s each on 16 vCPUs (AMD EPYC, Intel Xeon).", "r²SCAN optical spectrum in VASP, 4 runs (97 to 102 atoms): 499 to 755 s each on 16 vCPUs (AMD EPYC, Intel Xeon).", "melt and quench on the learned potential PET-MAD-S 1.6 (with VASP's single points, to correct its pressure), 3 runs (97 to 102 atoms): 5,303 to 9,723 s each on 4 vCPUs (AMD EPYC, Intel Xeon)."]}